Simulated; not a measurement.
{"series": "Knocking atoms off Si(100)-(2×1), with one H on each dimer atom, along the normal", "what_changes": "the kicked atoms", "about": "These values are gathered from the members' own records, and the series may have further members that aren't given here. A pair of members is compared in the methods that have both. The methods disagree on it if two put it in opposite orders, each by more than any stated margin, and it's otherwise too close to tell if one is within that margin. Signs are counted likewise. A percentage is null where the mean size is within the margin. Agreement between methods doesn't show that they're right.", "quantities": [{"quantity": "the least kick that takes it off, in eV", "methods_and_checks": ["Molecular dynamics in r²SCAN in VASP, on few k-points, with each threshold found to within 3%. Where surfaces are compared, each has one site, chosen for its few bonds to the host, and beside a foreign atom if any is. It needn't be the easiest site. A group's atoms all get the same velocity, and the threshold for a recoil of just one of them could be quite different. A sample was searched again in other functionals. Three thresholds in r²SCAN were checked against electron-beam damage. A threshold's largest part is the energy to free an atom, which was checked by 24 elements' cohesive energies, without zero-point or spin–orbit terms. In r²SCAN those are a mean of 0.36 eV (6%) off, and the differences between elements 0.51 eV (25%), of which 94% have the right sign. The three thresholds meet the marks that were set beforehand, but those differences miss theirs, of 20%, so a comparison between elemental solids is rough."], "members": [{"member": "H from atom 72, with 1 bond to Si", "r²SCAN": 3.62}, {"member": "Si from atom 40, with 4 bonds to Si", "note": "After a weaker kick it comes back while moving fast sideways, and might then bounce off.", "r²SCAN": 12.0}, {"member": "SiH from atom 48, with 3 bonds to Si", "r²SCAN": 9.39}]}, {"quantity": "the frozen removal energy, in eV", "methods_and_checks": ["In VASP, on few k-points. The energy to take the kicked atoms far away with every atom frozen, theirs and the slab's, as single points on the r²SCAN structure. The slab and the free atoms are each neutral, and each the lowest that a few starting spins led to. The other methods start from r²SCAN's electronic states, and only rVV10 has long-range dispersion. Nothing relaxes, so it's more than a desorption energy. It can't be measured."], "members": [{"member": "H from atom 72, with 1 bond to Si", "r²SCAN": 3.51, "r²SCAN+rVV10": 3.52, "PBEsol": 3.51, "RPBE": 3.35, "HSE06": 3.49}, {"member": "Si from atom 40, with 4 bonds to Si", "r²SCAN": 9.1, "r²SCAN+rVV10": 9.26, "PBEsol": 9.27, "RPBE": 8.37, "HSE06": 9.27}, {"member": "SiH from atom 48, with 3 bonds to Si", "r²SCAN": 7.1, "r²SCAN+rVV10": 7.25, "PBEsol": 7.16, "RPBE": 6.42, "HSE06": 7.18}], "agreement": {"margin": 0.1, "all methods": {"on_each_member's_sign": {"agree": 3, "disagree": 0}, "on_each_pair's_order": {"agree": 3, "disagree": 0}}, "r²SCAN+rVV10 against r²SCAN": {"on_each_member's_sign": {"agree": 3, "disagree": 0}, "on_each_pair's_order": {"agree": 3, "disagree": 0}, "mean_difference": 0.107, "mean_absolute_difference_as_percent_of_the_mean_size": 1.6, "mean_absolute_difference_in_changes_between_members_as_percent_of_their_mean_size": 2.7}, "PBEsol against r²SCAN": {"on_each_member's_sign": {"agree": 3, "disagree": 0}, "on_each_pair's_order": {"agree": 3, "disagree": 0}, "mean_difference": 0.0767, "mean_absolute_difference_as_percent_of_the_mean_size": 1.2, "mean_absolute_difference_in_changes_between_members_as_percent_of_their_mean_size": 3.0}, "RPBE against r²SCAN": {"on_each_member's_sign": {"agree": 3, "disagree": 0}, "on_each_pair's_order": {"agree": 3, "disagree": 0}, "mean_difference": -0.523, "mean_absolute_difference_as_percent_of_the_mean_size": 8.0, "mean_absolute_difference_in_changes_between_members_as_percent_of_their_mean_size": 10.2}, "HSE06 against r²SCAN": {"on_each_member's_sign": {"agree": 3, "disagree": 0}, "on_each_pair's_order": {"agree": 3, "disagree": 0}, "mean_difference": 0.0767, "mean_absolute_difference_as_percent_of_the_mean_size": 1.4, "mean_absolute_difference_in_changes_between_members_as_percent_of_their_mean_size": 3.4}}}]}